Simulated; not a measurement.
{"formula": "Sn2GeS4", "space_group": "Cm", "property": "lattice thermal conductivity", "of": {"temperature_K": 300}, "method": {"name": "harmonic phonons by finite displacements in r²SCAN+rVV10", "program": "Our DFT code for the forces and phonopy 4.13 for the interpolation, with our own scripts for the force constants and sums", "known_error": "In our tests of r²SCAN, 11 of 136 crystals with a measured structure had an imaginary mode, and in 7 crystals whose lowest mode was at 20i to 73i cm⁻¹, VASP's lay within 9 cm⁻¹ of it."}, "notes": ["Wavevectors q are in the reciprocal axes of the conventional cell.", "The values leave out spin–orbit coupling."], "caution": "Some of these results are doubtful; see the notes after them.", "structure": {"cell": {"a": 9.268, "b": 7.533, "c": 6.166, "beta": 119.34}, "sites": [["Sn", "4b", 0, 0.2298, 0], ["Ge", "2a", 0.3647, 0, 0.4625], ["S", "2a", 0.3454, 0, 0.083], ["S", "2a", 0.6079, 0, 0.8245], ["S", "4b", 0.2518, 0.2545, 0.4674]], "relaxed_in": "r²SCAN+rVV10", "starting_structure": "a calculated one from the Alexandria database"}, "values": {"conductivity_W_per_m_K": null}, "ground_state": {"method": "r²SCAN+rVV10", "program": "our DFT code", "energy_above_hull_meV_per_atom": 85, "magnetic_order": "none"}, "notes_on_the_results": {"notes": ["No conductivity was calculated, since the Boltzmann equation needs every phonon to be real.", "There are imaginary modes at 4 of the 6 wavevectors that were calculated. The lowest calculated mode is 53i cm⁻¹ at the zone-boundary point q = (1, 0, 0). It has 75% of its kinetic energy on S and 21% on Sn. S moves furthest. So the crystal would distort at 0 K, unless zero-point motion prevents it. Heat can make such a structure stable, which harmonic phonons can't show.", "The remaining notes are on the crystal's structure and ground state.", "Another structure of this formula, one built by analogy with a form of Sn₂SiS₄, in space group P2_1/c, lies 63 meV per atom below the crystal.", "At its size, the gap in r²SCAN+rVV10 is typically 20 to 40% too narrow, by our tests, and can be under half the real one."]}, "run_times": {"this_property": ["Our DFT code, r²SCAN+rVV10 single point (7 atoms, 288 k-points): 43 s on 4 vCPUs (Intel Xeon).", "Our DFT code, r²SCAN+rVV10 single point, 102 runs: from 7 s (7 atoms, 288 k-points) to 54 s (14 atoms, 144 k-points) on 16 vCPUs, summing to 30 min.", "Our DFT code, r²SCAN DFPT permittivity and Born charges with their ground state (7 atoms, 120 k-points, 392-point k-mesh for the density and further k-points of its own for the field's response): 3.1 min on 16 vCPUs (Intel Xeon).", "phonopy, phonon spectrum and thermal properties from given force constants (7 atoms): 2 s on 4 vCPUs (AMD EPYC).", "phonopy, phonon density of states from given force constants (7 atoms): 2 s on 4 vCPUs (AMD EPYC).", "Together these used 8.9 vCPU-hours."]}}